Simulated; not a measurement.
{"formula": "MnSe", "space_group": "P6_3/mmc", "property": "magnetocrystalline anisotropy and orbital moments", "method": {"name": "r²SCAN with spin–orbit coupling, in the projected form, by second variation", "program": "dft", "known_error": "On insulators with first-row d³ or high-spin d⁵ ions in our tests, it missed the measured anisotropy by up to 0.35 meV per magnetic atom. On eight of those in the DFT code, second variation missed by up to 0.13 meV, which was half of that crystal's measured value, and gave the wrong sign for one with a tiny anisotropy. r²SCAN has no unique form for spins that can tilt. On 60 random magnets with small cells, in the DFT code but with older PAW data and coarser k-meshes, the spin–orbit part in its multicollinear form, which we trust less, differed from the projected form's by a median of 21%, and had the other sign for 6. In the projected form, second variation came within 10% of self-consistent runs for 56 of the 58 of those that had both."}, "notes": ["In the calculated order, spins are opposed in all of the Mn–Mn pairs at 3.14 Å and in none at 3.81 Å. The real crystal's pattern can be another.", "The anisotropy is for 0 K, and includes the dipolar energy. We haven't tested the orbital moments against measurements.", "The remaining notes are on the crystal's structure and ground state.", "A real form can lie above another if it is made at high pressure or temperature. DFT can also misrank two forms, as r²SCAN puts rutile above anatase, and hcp Co above bcc.", "The competing phase MnSe in space group F-43m has its ions in tetrahedra, and isn't the usual form, which is rock salt.", "r²SCAN can choose the wrong magnetic order, or give one to a crystal that really has none."], "caution": "Some of these results are doubtful; see the notes after them.", "values": {"anisotropy_constant_MJ_per_m3": -0.86, "anisotropy_energy_meV_per_magnetic_atom": -0.21, "easy_plane_at_right_angles_to": "c", "direction_is_clear_of_the_known_error": false, "orbital_moments_μB": {"spins along c": {"Mn": 0.015}, "spins along a": {"Mn": 0.015}}}, "structure": {"cell": {"a": 3.812, "c": 6.272}, "sites": [["Mn", "2a", 0, 0, 0], ["Se", "2c", "1/3", "2/3", 0.25]], "relaxed_in": "r²SCAN", "starting_structure": "a calculated one from the Materials Project"}, "ground_state": {"method": "r²SCAN", "program": "dft", "energy_above_hull_meV_per_atom": 14, "magnetic_order": "antiferromagnetic"}, "notes_on_the_results": {"notes": ["Spin–orbit coupling is added to the collinear state by second variation. In r²SCAN the spin moments within atomic spheres are Mn ±4.33 μB. Without spin–orbit coupling, and on a rough k-mesh, the gap is about 1.1 eV.", "The spins come out lying in the plane at right angles to c. Along c they cost 0.212 meV per magnetic atom more, so K = −0.86 MJ/m³, to within about 0.01 from the k-points and their smearing. In our tests on insulators semilocal functionals have missed by as much as this K, so which direction is easiest is in some doubt.", "In meV per magnetic atom, the energy along a less that along c is made of −0.031 from spin–orbit coupling in second variation and −0.181 from the dipolar fields between the atoms (without a sample's shape). Half the change in each element's spin–orbit energy is Mn −0.033, Se +0.002. That splits what two elements cause together equally between them, and would add up to the first part if second order were exact.", "Orbital moments are means over a site's atoms, projected on orthogonalised (Löwdin) atomic orbitals, in second variation, and positive where parallel to the atom's spin.", "The dipolar part is summed over the spin density of the run without spin–orbit coupling. It leaves out each atom's field on itself, taking an atom to be all the points that lie nearest to it. With touching spheres as the atoms, it would be −0.180 meV per magnetic atom, in place of −0.181.", "In its projected form, r²SCAN sees the spin density only along the direction that is being tested, so a tilt of the spins away from that direction has no exchange field.", "The finest k-mesh has 1,152 points, with a smearing of 0.05 eV. The directions are compared by their free energies at that smearing. The PAW data and the cutoff, of 528 eV, are the defaults of the DFT code.", "The remaining notes are on the crystal's structure and ground state.", "The crystal lies 14 meV per atom above another structure of this formula, a measured one (COD 1010117) in space group F-43m.", "Without a U, the gap in r²SCAN of a compound with moments on an open d shell can be several times too narrow."]}, "run_times": {"this_property": ["r²SCAN single point (4 atoms, 144 k-points, spin-polarised): 13 s on 4 vCPUs (Intel Xeon).", "NumPy and SciPy, dipolar sum over the spin density: 2 s on 4 vCPUs (Intel Xeon).", "r²SCAN single point with force-theorem magnetic anisotropy, continued from the converged state (4 atoms, 144 k-points, 1,152-point k-mesh for the non-self-consistent bands, spin-polarised): 45 s on 4 vCPUs (Intel Xeon).", "Together these used 4.0 vCPU-minutes."]}}